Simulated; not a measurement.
{"film": "amorphous Ga–Zn oxide (Ga:Zn = 1:1)", "defect": "one added H", "method": "Plane-wave PAW DFT in VASP 6.6.1, with the potentials In_d, Ga_d_GW, Zn, O and H, at 450 eV, in a periodic amorphous cell of about 72 metal atoms, made self-consistent at the one k-point (¼, ¼, ¼). Each run begins with a rough one in PBEsol, which in a charged cell gives a BRMIX warning, as it starts from neutral atoms. Every run is a single point at a structure that r²SCAN relaxed in our DFT code, in a cell that a learned potential had quenched. A defect's structure is a minimum from a search about one site. It needn't be the lowest there, nor its charge the stable one. The cell has one defect for about 100 O, and a uniform background cancels any charge. Its O are matched to the perfect film's by the least movement, which also names any vacant site, and a distance from the defect is from the nearest of that site and its H. r²SCAN and LAK are meta-GGAs, and HSE06 is a screened hybrid. A shift is a core electron's binding energy, as XPS sees it, less its element's mean in the perfect cell. An initial-state shift has no hole, and is that of the depth of r²SCAN's 1s level, for the metals too. A shift with the hole comes from the cost in total energy of taking an electron from one atom's O 1s, In 3d, Ga 2p or Zn 2p shell and out of the cell, while the valence electrons relax, without spin, and the atoms and the other core electrons are held. That cost less the 1s level's depth is set against its mean over eight O, or two atoms of that metal, drawn at random from the perfect cell, and the difference is added to the initial-state shift. A defect's cell is aligned with the perfect one on the levels of the half of the atoms that lie furthest from the defect. The atoms described are any hydroxyl's O, the nearest metal to any H on metal and, where electrons are trapped, the nearby metal or pair of metals whose spheres gain most s electrons in r²SCAN. Beside an H, those must also match the metals that hold the electrons in our DFT code. If that leaves no O or no metal, the most changed one is added, which is that within 4 Å whose 1s level the defect moves most, up or down. In, Ga and Zn count as bonded to O within 2.65, 2.35 and 2.5 Å, and to H within 2.45, 2.2 and 2.25, and H to O within 1.3.", "film's_making": "The film is modelled by 8 cubic, periodic and stoichiometric cells of 162 atoms, with no surface and no hydrogen of their own. A learned potential cooled each from a melt, at 10 K/ps from 1,900 to 700 K, at no pressure. r²SCAN relaxed the cells to zero pressure, though a cube keeps a shear stress of about 1 GPa, and aged them: it put a vacancy (neutral, and +2) or a proton at each O, or a hydride beside each metal atom, relaxed, undid that and relaxed again, and kept any form that was over 0.04 eV lower with no O–O or metal–metal bond. A wider search can still find lower ones. A sputtered or ALD film isn't made so, and its structure may differ.", "known_errors": "An initial-state shift can have the wrong sign beside a defect: in our first 450 or so defects, r²SCAN's hole added 0.4 to 1.0 eV at a hydroxyl, and took 0.3 to 1.0 eV from a metal with trapped electrons, 0.2 ± 0.1 from a hydride's metal and 0.1 ± 0.2 from an O beside a vacancy. Beside a charged defect that was alone, with no free carriers, the shifts would be roughly 0.2 eV higher for each positive charge and lower for each negative one, which can be 100% of them, and that isn't added. The few drawn atoms leave the zero of the shifts with a hole unsure by about 0.04 eV, or 8% of a shift of 0.5 eV. In five defects' cells, a cutoff of 600 eV or four k-points moved r²SCAN's shifts by at most 0.01 eV, or 2% of their mean size. Between gases, such shifts were within about 5% of those of PySCF with all electrons, though each metal had only two or three gases. No larger cell was tried, and no second code has repeated a film.", "lab_check": "Against hydroxyls' measured O 1s shifts in eight crystalline hydroxides and oxyhydroxides, r²SCAN's were 14% (0.16 eV) off on average, mostly too small, which passes our bar of 25%. LAK's and HSE06's were 12% off. In amorphous InGaZnO₄, ZnGa₂O₄ and ZnAl₂O₄, seven separations of O 1s from a metal's line, less the same in that metal's own oxide, were 92% (0.23 eV) off in r²SCAN, which misses that bar, though the sources themselves scatter by 0.1 to 0.3 eV. The shifts of metal–metal bonds in GaSe and InSe had the right sign and were 33% too small, but are too few for a test. No shift at a vacancy or a hydride was checked.", "series": "XPS shifts: added H atoms in amorphous Ga–Zn oxide (Ga:Zn = 1:1)", "cell": {"name": "cell 7, site 116", "atoms_with_no_defect": "Ga36 Zn36 O90", "side_Å": 12.69, "film's_density_g/cm³": 5.17}, "charge": "+1", "hydrogen_is": "a hydroxyl", "atoms_within_4_Å_of_the_defect_or_described_below,_by_their_numbers_in_this_cell,_xyz_in_Å": "H 162: 0.00 0.00 0.00; O 157: 0.98 -0.05 -0.14; O 72: -1.62 0.36 0.62; Ga 18: -0.62 1.48 1.64; Ga 8: 1.47 1.60 -0.84; Zn 45: 1.08 -2.03 -0.49; O 93: -0.52 -2.42 0.61; O 123: 0.21 2.52 0.35; Ga 19: -2.24 -1.45 0.56; O 128: -2.44 -1.01 -1.38; Zn 46: -2.75 0.89 -0.90; O 116: 0.66 1.72 -2.49; O 79: 0.54 0.91 2.92; O 155: 0.53 -2.18 -2.36; Ga 35: -1.23 -1.64 -2.67; O 142: 2.74 -2.33 0.54; O 76: 3.48 0.41 -1.16; Zn 57: 3.67 -0.52 0.57; Ga 7: 1.96 -0.12 3.30; O 152: -2.19 -1.58 2.75; O 74: 2.71 2.90 -0.40", "about_this_form": ["The film doesn't go back once this defect is undone, so its changes include a lasting rearrangement."], "atoms": [{"line": "O 1s of atom 157", "is": "a hydroxyl's O", "neighbours_(and_how_many_O_each_metal_has)": "Ga at 1.86 Å (4 O), Zn at 2.02 Å (4 O); H at 0.986 Å", "from_the_defect_Å": 0.99, "in_the_perfect_film": "Ga at 1.89 Å (5 O), Ga at 1.97 Å (4 O), Zn at 2.05 Å (4 O), Zn at 2.11 Å (4 O)", "moved_from_there_Å": 0.35, "initial-state_shift_in_r²SCAN_eV": 0.44, "of_which_the_change_from_the_perfect_film_eV": 0.4, "shift_with_the_hole_eV": {"r²SCAN": 1.13, "LAK": 1.27, "HSE06": 1.16}}, {"line": "Ga 2p of atom 18", "is": "the most changed metal within 4 Å", "neighbours": "O at 1.81, 1.82, 1.83 and 1.86 Å; nearest metal Zn at 2.81 Å", "from_the_defect_Å": 2.29, "in_the_perfect_film": "O at 1.82, 1.84, 1.85 and 1.97 Å; nearest metal Ga at 2.87 Å", "moved_from_there_Å": 0.7, "initial-state_shift_in_r²SCAN_eV": -0.18, "of_which_the_change_from_the_perfect_film_eV": -0.23, "shift_with_the_hole_eV": {"r²SCAN": -0.14, "LAK": -0.16, "HSE06": -0.15}}], "other_atoms_within_4_Å": {"columns": "the atom (and its neighbours), its distance from the defect in Å, its initial-state shift in r²SCAN, and the change in that from the perfect film, in eV", "rows": ["O 72 (Ga2Zn, was Ga2Zn2) 1.77 -0.12 -0.19", "Ga 8 (4 O, was 5 O) 2.33 0.31 0.11", "Zn 45 (4 O) 2.35 0.11 0.13", "O 93 (Ga2Zn) 2.55 -0.07 0.37", "O 123 (Ga3) 2.56 0.21 0.16", "Ga 19 (6 O) 2.73 0.17 0.13", "O 128 (Ga2Zn) 2.98 -0.03 -0.02", "Zn 46 (4 O) 3.03 0.44 -0.04", "O 116 (Ga2Zn) 3.09 0.19 -0.04", "O 79 (Ga2Zn) 3.10 -0.29 -0.16", "O 155 (Ga2Zn) 3.25 0.05 -0.04", "Ga 35 (4 O) 3.37 0.13 0.03", "O 142 (GaZn3) 3.63 0.38 0.13", "O 76 (GaZn2, was Ga2Zn2) 3.69 0.46 -0.09", "Zn 57 (4 O) 3.75 0.45 0.04", "Ga 7 (4 O) 3.84 -0.16 -0.08", "O 152 (Ga2Zn2) 3.86 0.30 0.47", "O 74 (Ga2Zn) 3.99 0.26 0.08"]}, "initial-state_shifts_in_r²SCAN_of_the_cell's_89_O_other_than_a_hydroxyl's": {"mean_change_from_the_perfect_film_of_the_11_within_4_Å_eV": 0.06, "greatest_eV": {"here": 0.8, "at_the_same_sites_in_the_perfect_film": 0.78}, "number_over_+0.8_eV": {"here": 0, "at_the_same_sites_in_the_perfect_film": 0}}, "rough_addition_to_the_shifts_beside_the_defect_if_it_were_alone,_with_no_background_or_free_carriers,_as_a_point_charge_in_the_film's_calculated_static_permittivity_eV": 0.24, "mean_seconds_for_one_hole_on_16_vCPUs,_with_the_last_two_starting_from_r²SCAN's_orbitals": {"the start in PBEsol": 251, "r²SCAN": 328, "LAK": 352, "HSE06": 2350}, "run_times": ["r²SCAN ground state, with core levels and field gradients, in VASP, 2 runs (162 to 163 atoms): 628 to 645 s each on 16 vCPUs (AMD EPYC).", "single points with a core hole in r²SCAN, then LAK, then HSE06, in VASP, 2 runs (163 atoms): 3,155 to 3,412 s each on 16 vCPUs (AMD EPYC).", "LAK ground state, with core levels and field gradients, in VASP (163 atoms): 604 s on 16 vCPUs (AMD EPYC).", "HSE06 ground state, with core levels and field gradients, in VASP (163 atoms): 2,531 s on 16 vCPUs (AMD EPYC)."]}